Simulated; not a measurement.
{"formula": "PbY2I2", "space_group": "P-3m1", "property": "effective masses", "method": {"name": "r²SCAN+rVV10 without spin–orbit coupling or phonons, as the bare bands' conductivity masses, averaged over each edge's carriers at 300 K", "program": "The DFT code and BoltzTraP2 26.3.1", "known_error": "In our tests on two lead chalcogenides, of whose gaps spin–orbit coupling takes much, masses without it were about four times the measured ones or more."}, "notes": ["A carrier's mass is the harmonic mean over directions.", "The distance to the next band is the least at one k-point, among the states within 0.1 eV of the edge.", "Spin–orbit coupling splits a degenerate valence top, and can make the holes' density-of-states mass lighter.", "The remaining notes are on the crystal's structure and ground state.", "Without spin–orbit coupling, the gap in r²SCAN+rVV10 of a compound of Pb, Bi or Po can be far wider than the real one, as it is in PbTe and Bi₂Te₃.", "With spin–orbit coupling a gap in r²SCAN+rVV10 is usually too narrow, so it needn't be nearer the real one than the gap without."], "caution": "Some of these results are doubtful; see the notes after them.", "values": {"electron_mass_mₑ": 0.34, "electron_masses_by_direction_mₑ": {"in the ab plane": 0.26, "along c": 0.95}, "electron_density_of_states_mass_mₑ": 1.1, "effective_density_of_conduction_states_at_300_K_per_cm3": 2.9e+19, "conduction_bottom_at": "M", "distance_to_the_next_conduction_band_eV": 1.71, "hole_mass_mₑ": 0.78, "hole_masses_by_direction_mₑ": {"in the ab plane": 0.54, "along c": 8.2}, "hole_density_of_states_mass_mₑ": 1.7, "effective_density_of_valence_states_at_300_K_per_cm3": 5.4e+19, "valence_top_at": "Γ", "distance_to_the_next_valence_band_eV": 0.0}, "structure": {"cell": {"a": 4.39, "c": 10.664}, "sites": [["Pb", "1a", 0, 0, 0], ["Y", "2d", "1/3", "2/3", 0.1589], ["I", "2d", "1/3", "2/3", 0.6613]], "relaxed_in": "r²SCAN+rVV10", "starting_structure": "a calculated one from the Alexandria database"}, "ground_state": {"method": "r²SCAN+rVV10", "program": "dft", "energy_above_hull_meV_per_atom": 0, "magnetic_order": "none"}, "notes_on_the_results": {"notes": ["Spin–orbit coupling, which is left out, takes much of HSE06's gap, so the real masses may be far from these, and even several times lighter.", "Two bands meet at the valence top, to within 5 meV.", "With spin–orbit coupling HSE06 leaves little or no gap, so the real crystal may be a semimetal without these band edges.", "The remaining notes are on the crystal's structure and ground state.", "Spin–orbit coupling takes the ground state's density of states at the Fermi level from 0.00 to 0.09 per eV per atom."]}, "run_times": {"this_property": ["r²SCAN+rVV10 single point with band energies (5 atoms, 144 k-points, bands at 50 k-points): 13 s on 4 vCPUs (Intel Xeon).", "r²SCAN+rVV10 single point with band energies, 5 runs (5 atoms, 144 k-points): from 4 s (bands at 320 k-points) to 10 s (bands at 249 k-points) on 16 vCPUs, summing to 40 s.", "BoltzTraP2, band interpolation and Boltzmann transport (5 atoms, 3 bands, 696 irreducible k-points): 49 s on 4 vCPUs (AMD EPYC).", "Together these used 15 vCPU-minutes."]}}